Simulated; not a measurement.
{"formula": "C4H9NO4S", "space_group": "Pc", "property": "band gap under pressure", "method": {"name": "r²SCAN+rVV10, from cells of slightly less and more volume with the shape and atoms relaxed, at 0 K", "program": "dft", "known_error": "In our tests of r²SCAN on nine mostly stiff crystals without moments, the gap's dE/d ln V was on average 1.0 eV from the measured one and its dE/dP 7 meV per GPa, though a soft crystal's error per GPa can be many times that."}, "notes": ["Its molecules, chains or layers are only weakly bound to one another, so the modulus, and any slope per GPa, is rough.", "The remaining notes are on the crystal's structure and ground state.", "In a crystal of molecules, the gap in r²SCAN+rVV10 was typically 35 to 45% narrower than by G₀W₀ in our tests."], "caution": "Some of these results are doubtful; see the notes after them.", "structure": {"cell": {"a": 6.781, "b": 4.778, "c": 12.152, "beta": 117.74}, "sites": [["C", "2a", 0, 0.0154, 0], ["C", "2a", 0.1924, 0.1767, 0.5185], ["C", "2a", 0.6147, 0.1656, 0.2205], ["C", "2a", 0.8113, 0.0177, 0.7419], ["H", "2a", 0.0575, 0.1479, 0.0826], ["H", "2a", 0.2977, 0.3577, 0.7655], ["H", "2a", 0.3454, 0.1835, 0.8967], ["H", "2a", 0.3687, 0.4611, 0.3983], ["H", "2a", 0.4361, 0.4712, 0.1199], ["H", "2a", 0.5527, 0.3327, 0.8787], ["H", "2a", 0.7605, 0.1486, 0.6592], ["H", "2a", 0.8617, 0.1121, 0.494], ["H", "2a", 0.9502, 0.1128, 0.2507], ["O", "2a", 0.2317, 0.37, 0.5978], ["O", "2a", 0.2991, 0.1406, 0.4591], ["O", "2a", 0.5019, 0.1363, 0.2737], ["O", "2a", 0.579, 0.3591, 0.136], ["N", "2a", 0.3898, 0.3545, 0.8608], ["S", "2a", 0.9029, 0.2555, 0.871]], "relaxed_in": "r²SCAN+rVV10", "starting_structure": "a measured one from the Crystallography Open Database"}, "values": {"gap_slope_with_pressure_meV_per_GPa": 22.6, "gap_slope_with_log_volume_eV": -0.35, "least_direct_gap_slope_with_log_volume_eV": 1.16, "hydrostatic_bulk_modulus_GPa": 15.3}, "ground_state": {"method": "r²SCAN+rVV10", "program": "dft", "energy_above_hull_meV_per_atom": 98, "band_gap_eV": 4.35, "magnetic_order": "none"}, "notes_on_the_results": {"notes": ["With 2% less and more volume (steps of 0.02 in ln V), and the shape and atoms relaxed, the pressure changes by +0.32 and −0.29 GPa, which is a bulk modulus of 15.3 GPa. Each 1% of volume changes a by 0.74%, b by 0.20% and c by 0.20%, and the angles too.", "The r²SCAN+rVV10 gap changes by +8 meV when squeezed and by −6 meV when stretched, so dE/d ln V is −0.35 eV and dE/dP is 22.6 meV per GPa.", "The least direct gap changes by −26 meV when squeezed and by +20 meV when stretched, so its dE/d ln V is 1.16 eV and its dE/dP is −75.8 meV per GPa.", "A slope of under 1 eV in the volume is within the method's error, so even its sign is unsure.", "The remaining notes are on the crystal's structure and ground state.", "Its volume ends 5% smaller than in the measured structure from which it began. The calculation leaves out thermal and zero-point expansion."]}, "run_times": {"this_property": ["r²SCAN+rVV10 relaxation in a fixed cell, 9 runs (38 atoms, 120 k-points): from 20 s (4 steps) to 92 s (8 steps) on 16 vCPUs, summing to 7.8 min.", "r²SCAN+rVV10 single point with band energies, 3 runs (38 atoms, 32 k-points): from 14 s (bands at 34 k-points) to 23 s (bands at 56 k-points) on 16 vCPUs (Intel Xeon), summing to 54 s.", "Together these used 2.3 vCPU-hours."]}}